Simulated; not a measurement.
{"formula": "IrH2F6", "space_group": "P2_1/c", "property": "magnetic ground state among collinear orders", "method": {"name": "r²SCAN+rVV10", "program": "The DFT code, and the DFT code for spin–orbit coupling, in r²SCAN's locally collinear form", "known_error": "On insulators without a U in our tests, it told rightly whether a magnet has a net moment or is an antiferromagnet in 124 of 135, missed measured ordered moments by 0.4 μB on average, and gave an order to 9 of 22 that really have none. Its competing phases and elements may have used any of our builds. Put on one zero, their energies agreed within 0.13 meV per atom in nine of ten, but about one magnetic run in fifty ended in another state."}, "notes": ["The moments are spins alone, and a site's is that within a sphere whose radius is about 0.4 of its atom's shortest bond. That holds only a third to three quarters of a 4d or 5d ion's spin.", "A label such as F1 counts that element's sites, in the structure's order.", "The values with spin–orbit coupling rest on a further run, with no atom moved and the spins started along c. All the others leave it out.", "Without a U, the gap in r²SCAN+rVV10 of a compound with moments on an open d shell can be several times too narrow.", "The magnetic orders were compared without spin–orbit coupling, which is strong on Ir, and can change which is lowest."], "caution": "Some of these results are doubtful; see the notes after them.", "structure": {"cell": {"a": 4.502, "b": 4.922, "c": 9.52, "beta": 114.36}, "sites": [["Ir", "2a", 0, 0, 0], ["H", "4e", 0.4406, 0.247, 0.9087], ["F", "4e", 0.0463, 0.6798, 0.3346], ["F", "4e", 0.2713, 0.2045, 0.4817], ["F", "4e", 0.4016, 0.6947, 0.6448]], "relaxed_in": "r²SCAN+rVV10", "starting_structure": "a calculated one from the Alexandria database"}, "values": {"magnetic_order": "antiferromagnetic", "kind_of_order_is_decided_in_this_method": false, "net_moment_μB_per_formula_unit": 0.0, "site_moments_μB": {"Ir": [0.46, -0.46], "F1": [0.12, -0.12]}, "with_spin_orbit": {"sizes_of_spin_moments_μB": {"Ir": 0.24}, "net_spin_moment_μB_per_formula_unit": 0.23}, "without_it_on_the_same_k_points": {"sizes_of_spin_moments_μB": {"Ir": 0.47}, "net_spin_moment_μB_per_formula_unit": 0.0}, "list_of_orders": [{"order": "the ground state's order (spins opposed in none of the Ir–Ir pairs at 4.50 Å, none at 4.92 Å and all at 5.36 Å)", "energy_meV_per_magnetic_atom": -0.5}, {"order": "spins opposed in none of the Ir–Ir pairs at 4.50 Å, none at 4.92 Å and half at 5.36 Å", "energy_meV_per_magnetic_atom": -0.3}, {"order": "spins opposed in none of the Ir–Ir pairs at 4.50 Å, all at 4.92 Å and half at 5.36 Å", "energy_meV_per_magnetic_atom": -0.3}, {"order": "parallel spins", "energy_meV_per_magnetic_atom": 0}, {"order": "spins opposed in all of the Ir–Ir pairs at 4.50 Å, none at 4.92 Å and all at 5.36 Å", "energy_meV_per_magnetic_atom": 0.0}]}, "ground_state": {"method": "r²SCAN+rVV10", "program": "The DFT code, and the DFT code for spin–orbit coupling, in r²SCAN's locally collinear form", "energy_above_hull_meV_per_atom": 30}, "notes_on_the_results": {"notes": ["By their coarse meshes of k-points, the list's energies can be several meV off.", "The lowest orders that were compared lie within 1 meV per magnetic atom of each other, so in this method the crystal would order only below about 10 K, if at all, unless other pairs of spins couple more strongly.", "The magnetic order is undecided, since the lowest states are too close to rank with confidence. One of them has a net moment of 1.0 μB per formula unit, and the values are for another. Spins are parallel out to 4.92 Å, and opposed in all of the Ir–Ir pairs at 5.36 Å and in all at 5.59 Å. The spins form alternating (001) layers, 4.3 Å apart.", "This is the lowest state found from 14 collinear starts. The list's distances and energies, per Ir, are from rougher runs with fewer k-points, on the structure relaxed from parallel spins. With the full k-points, and relaxed only where that promised a gain, this state lies 0.5 meV per Ir below parallel spins. Relaxing this order promised next to no gain, so its structure is the one to which the parallel start relaxed. The gap depends on the order: in r²SCAN+rVV10 and on the same k-points, another state, with a net moment of 1.0 μB per formula unit, has a gap that is 0.15 eV narrower. The list leaves out further states, from +0.3 up.", "The two runs' gaps are 0.78 eV with the coupling and 0.70 eV without it, and the gap that is given adds that change to the ground state's own. With the coupling, single spins ended up to 68° from their starting order and axis, so its changes include that.", "With spin–orbit coupling, Ir's spin density can point many ways within each atom, and r²SCAN has no unique form for that. The run with it takes the locally collinear form, which follows the spin's direction at each point. The gap and Ir's spin can depend strongly on that choice, and on the code. The projected form, which is the DFT code's default and takes only the spin along one axis, tends to give narrower gaps, and the multicollinear form wider ones. None is known to be the most accurate.", "The integral of the spin density's size, whatever its direction, is 1.07 μB per formula unit with the coupling and 1.07 without it."]}}